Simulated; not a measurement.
{"property": "energy of a planar fault", "host": "GaSb", "host_structure": "zinc-blende", "fault": "antiphase boundary on (1 1 0)", "condition": "+3% of normal strain", "series": ["The antiphase boundary on (1 1 0) in zinc-blende GaSb, by normal strain"], "definition": "The energy is the excess over the perfect crystal, for each unit of the fault's area. The two elements change places across the boundary, so that as built like atoms bond, as many of each. The strain lies along the normal, with the plane's lattice held, and the crystal free to shear. Every functional's energy is at r²SCAN's constant normal stress, and counts the work done against that, which is most of the strain's effect, so their agreement on it says little.", "method": "r²SCAN, with plane waves and PAW, in a periodic cell of 56 atoms with no vacuum, and two boundaries in its 63 Å. Its structure was searched for in the unstrained neutral crystal. The learned potential PET-MAD relaxed 4 shaken starts, and 4 in cells doubled in the plane. r²SCAN relaxed the ideal structure, the potential's lowest and a shake of the best, with the atoms and the cell's third vector free. No atom was added or removed. The best was then shaken and relaxed again with the normal strain, so a quite different form that this favours would be missed. The plane waves faded out smoothly about a cutoff of 360 eV, with Gaussian smearing of 0.01 eV, and energies are taken to zero width. It was relaxed on 6×5×1 k-points, and its energy is on 11×8×1. The DFT code's search for lower electronic states ran on each final structure, and included magnetic ones. HSE06, PBEsol and LDA repeated it as single points on r²SCAN's structures, at 300, 300 and 300 eV. The structures were scaled by 0.997 for PBEsol and 0.986 for LDA, which brings the pure host to that functional's own volume. HSE06 took the coarser mesh, and its energies add r²SCAN's change from that to the finer one. TASK gave band edges alone. There is no spin–orbit coupling, and no vibration or temperature. Neighbours are listed out to 3.24 Å, or to 1.22 times the nearest one's distance if that is more.", "known_errors": "Boundaries of this sort haven't been checked against measurements. Cells half as long again moved 14 faults' energies by 1.2 mJ/m² (0.5%) on average, and at most by 9 (2.5%). A search with about three times the starts changed none of 19 boundaries drawn at random. The effect of strain or of carriers hasn't been checked against measurements.", "fault_energy_mJ_per_m2": {"r2SCAN": 191, "HSE06": 206, "PBEsol": 166, "LDA": 172}, "agreement": "The methods agree on the sign. They span 40, or 22% of their mean size.", "band_edges": {"about": "These are one-electron levels of the repeated cell, with no exciton. Each shift is from the perfect crystal's edge, aligned by the atoms' potentials midway between faults, and a narrowing over the gap means that the bands overlap. r²SCAN looked for the edges at the crystal's valleys and along lines of the plane's zone, and the other functionals took its best k-points, which are in the cell's first two reciprocal vectors. A share is a level's within 4 Å of a fault's middle, where 29% of the atoms lie. A level that the fault binds weakly or repels depends on the faults' spacing. A shift away from the gap comes from the repetition, and a lone fault has none. Against 12 measured falls of an exciton's energy at stacking faults, HSE06's narrowing had a median error of 23% (0.03 eV). It was within 15% for six of seven faults in 4H-SiC and 78% too large for the (4,1) fault, and 31 to 52% too small in GaN, ZnO and GaAs. Other boundaries' levels weren't checked. Cells half as long again moved five narrowings by 0.02 eV (14%) on average, and more than doubled 3C-SiC's, which is polar.", "HSE06": {"perfect_gap_eV": 0.449, "narrowing_eV": 0.073, "last_filled_level": {"shift_eV": 0.04, "share_near_a_fault": 0.49, "k_in_the_plane": [0.0, 0.0]}, "first_empty_level": {"shift_eV": -0.034, "share_near_a_fault": 0.3, "k_in_the_plane": [0.0, 0.0]}}, "r2SCAN": {"perfect_gap_eV": 0.146, "narrowing_eV": 0.075, "last_filled_level": {"shift_eV": 0.022, "share_near_a_fault": 0.48, "k_in_the_plane": [0.0, 0.0]}, "first_empty_level": {"shift_eV": -0.053, "share_near_a_fault": 0.29, "k_in_the_plane": [0.0, 0.0]}}, "TASK": {"perfect_gap_eV": 0.545, "narrowing_eV": 0.098, "last_filled_level": {"shift_eV": 0.056, "share_near_a_fault": 0.51, "k_in_the_plane": [0.0, 0.0]}, "first_empty_level": {"shift_eV": -0.041, "share_near_a_fault": 0.3, "k_in_the_plane": [0.0, 0.0]}}, "agreement_on_the_narrowing": "The methods agree on the sign. They span 0.025, or 30% of their mean size."}, "at_the_fault_r2SCAN": {"energy_for_each_cell_of_the_plane_meV": 317.8, "area_of_that_cell_ang2": 26.59, "on_the_coarser_mesh_mJ_per_m2": 190, "expansion_along_the_normal_ang": 0.015, "nearest_inequivalent_atoms": [{"element": "Ga", "height_ang": -3.38, "neighbours_ang": "2 Sb at 2.666, 1 Sb at 2.697, 1 Sb at 2.714", "bader_charge_e": 0.37}, {"element": "Sb", "height_ang": -3.35, "neighbours_ang": "2 Ga at 2.666, 1 Ga at 2.694, 1 Ga at 2.711", "bader_charge_e": -0.39}, {"element": "Sb", "height_ang": -1.2, "neighbours_ang": "2 Ga at 2.686, 1 Ga at 2.714, 1 Sb at 2.868", "bader_charge_e": -0.27}, {"element": "Ga", "height_ang": -1.02, "neighbours_ang": "1 Ga at 2.475, 2 Sb at 2.686, 1 Sb at 2.711", "bader_charge_e": 0.28}]}, "perfect_crystal_r2SCAN": {"space_group": "F-43m (216)", "unstrained_cell_to_which_the_indices_refer": {"a_ang": 6.132, "b_ang": 6.132, "c_ang": 6.132, "alpha": 90.0, "beta": 90.0, "gamma": 90.0}, "bulk_modulus_at_fixed_shape_and_sites_GPa": 54, "unstrained_gap_eV": 0.42, "stress_xx_yy_zz_GPa_tension_positive": [0.5, 1.0, 2.9], "atoms": [{"element": "Ga", "neighbours_ang": "2 Sb at 2.669, 2 Sb at 2.696", "bader_charge_e": 0.38}, {"element": "Sb", "neighbours_ang": "2 Ga at 2.669, 2 Ga at 2.696", "bader_charge_e": -0.38}]}, "structure_r2SCAN": {"space_group": "Pnnm (58)", "cell_ang": [[4.336, 0.0, 0.0], [0.0, 6.132, 0.0], [0.0, 0.0, 62.56]], "atoms_ang": ["Ga 2.168 3.120 1.106", "Sb 0.000 4.675 1.107", "Ga 0.000 0.054 3.340", "Sb 2.168 1.609 3.339", "Ga 2.168 3.119 5.572", "Sb 0.000 4.674 5.573", "Ga 0.000 0.054 7.805", "Sb 2.168 1.608 7.805", "Ga 2.168 3.115 10.040", "Sb 0.000 4.672 10.038", "Ga 0.000 0.074 12.255", "Sb 2.168 1.625 12.284", "Ga 2.168 3.011 14.614", "Sb 0.000 4.585 14.430", "Sb 0.000 0.024 16.830", "Ga 2.168 1.598 16.646", "Sb 2.168 2.984 18.976", "Ga 0.000 4.535 19.005", "Sb 0.000 -0.063 21.222", "Ga 2.168 1.493 21.220", "Sb 2.168 3.000 23.455", "Ga 0.000 4.555 23.455", "Sb 0.000 -0.065 25.687", "Ga 2.168 1.490 25.688", "Sb 2.168 3.000 27.921", "Ga 0.000 4.555 27.920", "Sb 0.000 -0.066 30.153", "Ga 2.168 1.489 30.154", "Sb 2.168 3.000 32.387", "Ga 0.000 4.555 32.386", "Sb 0.000 -0.066 34.619", "Ga 2.168 1.489 34.620", "Sb 2.168 3.001 36.853", "Ga 0.000 4.556 36.852", "Sb 0.000 -0.066 39.085", "Ga 2.168 1.489 39.085", "Sb 2.168 3.004 41.318", "Ga 0.000 4.560 41.320", "Sb 0.000 -0.082 43.564", "Ga 2.168 1.468 43.535", "Sb 2.168 3.090 45.710", "Ga 0.000 4.664 45.894", "Ga 0.000 -0.056 47.926", "Sb 2.168 1.519 48.110", "Ga 2.168 3.141 50.285", "Sb 0.000 4.691 50.256", "Ga 0.000 0.049 52.500", "Sb 2.168 1.605 52.502", "Ga 2.168 3.120 54.735", "Sb 0.000 4.675 54.735", "Ga 0.000 0.053 56.968", "Sb 2.168 1.608 56.967", "Ga 2.168 3.120 59.200", "Sb 0.000 4.675 59.201", "Ga 0.000 0.054 61.434", "Sb 2.168 1.609 61.433"]}, "run_times": ["r²SCAN relaxation of the perfect crystal, in the DFT code (2 atoms): 9 s on 8 vCPUs (AMD EPYC).", "a search of a boundary's structures on the learned potential PET-MAD (56 atoms): 41 s on 16 vCPUs (AMD EPYC).", "r²SCAN relaxation of a fault, with single points of it and of the perfect crystal, in the DFT code (56 atoms): 1,504 s on 16 vCPUs (Intel Xeon).", "r²SCAN relaxation of a fault under its strain or carriers, with single points of it and of the perfect crystal, in the DFT code (56 atoms): 676 s on 16 vCPUs (AMD EPYC).", "HSE06 single points on r²SCAN's structures, in the DFT code (56 atoms): 905 s on 16 vCPUs (AMD EPYC).", "PBEsol search for the perfect crystal's volume, in the DFT code (2 atoms): 5 s on 8 vCPUs (AMD EPYC).", "PBEsol single points on r²SCAN's structures, in the DFT code (56 atoms): 291 s on 16 vCPUs (Intel Xeon).", "LDA search for the perfect crystal's volume, in the DFT code (2 atoms): 4 s on 8 vCPUs (AMD EPYC).", "LDA single points on r²SCAN's structures, in the DFT code (56 atoms): 175 s on 16 vCPUs (AMD EPYC).", "TASK single points on r²SCAN's structures, in the DFT code (56 atoms): 799 s on 16 vCPUs (Intel Xeon)."]}